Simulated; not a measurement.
{"formula": "BaCuBr5", "space_group": "C2/c", "property": "spin–orbit splittings at the band edges", "method": {"name": "r²SCAN with spin–orbit coupling", "program": "dft", "known_error": "In our tests on 11 semiconductors with no atom heavier than tellurium, r²SCAN's split-off energies were typically 5% under the measured ones (in Carrier and Wei, arXiv:cond-mat/0403409), while its gaps are usually too narrow, and its spin splittings have had only one test against measurement (Sakano et al., arXiv:1205.3005)."}, "notes": ["The bands, and so the gap, were made self-consistent with spin–orbit coupling, with no atom moved.", "The crystal has an inversion, which with time reversal keeps every level twofold, so no band's spins are split.", "Coordinates of k are in the reciprocal axes of the conventional cell."], "caution": "The crystal's structure or ground state is in some doubt; see the notes after the results.", "values": {"r²SCAN_gap_without_the_coupling_eV": 0.21, "r²SCAN_gap_with_the_coupling_eV": 0.18, "valence_top_at": "Γ", "conduction_bottom_at": "zone-boundary point k = (0.5, 0.5, −0.5)", "valence_spin_splitting_meV": 0, "valence_spin_splitting_coefficient_α_eV_Å": 0, "conduction_spin_splitting_meV": 0, "conduction_spin_splitting_coefficient_α_eV_Å": 0}, "structure": {"cell": {"a": 11.161, "b": 6.593, "c": 11.909, "beta": 114.09}, "sites": [["Ba", "4e", 0, 0.176, 0.25], ["Cu", "4c", 0.25, 0.25, 0], ["Br", "4e", 0, 0.683, 0.25], ["Br", "8f", 0.1699, 0.0469, 0.5511], ["Br", "8f", 0.1679, 0.4427, 0.1183]], "relaxed_in": "r²SCAN+rVV10", "starting_structure": "a calculated one from the Alexandria database"}, "ground_state": {"method": "r²SCAN+rVV10", "program": "dft", "energy_above_hull_meV_per_atom": 68, "magnetic_order": "none"}, "notes_on_the_results": {"notes": ["Without the coupling, neither edge is a threefold level that lies clear of the other bands, so no split-off energy is given.", "The remaining notes are on the crystal's structure and ground state.", "In r²SCAN+rVV10, a gap as narrow as this crystal's is often half the real one, or less."]}, "run_times": {"this_property": ["r²SCAN single point (14 atoms, 24 k-points): 13 s on 4 vCPUs (Intel Xeon).", "r²SCAN single point (14 atoms, 108 k-points): 7 s on 16 vCPUs (Intel Xeon).", "r²SCAN single point with band energies, 2 runs (14 atoms, 64 k-points): 8 s (bands at 21 k-points) and 19 s (bands at 102 k-points) on 16 vCPUs (Intel Xeon).", "r²SCAN+SOC single point with band energies (14 atoms, 48 k-points, with a search for the band edges over many further k-points): 35 s on 16 vCPUs (Intel Xeon).", "Together these used 19 vCPU-minutes."]}}